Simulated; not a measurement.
{"formula": "Tl2Zr(PO4)2", "space_group": "P-3", "property": "spin–orbit splittings at the band edges", "method": {"name": "r²SCAN with spin–orbit coupling", "program": "dft", "known_error": "In our tests on 11 semiconductors with no atom heavier than tellurium, r²SCAN's split-off energies were typically 5% under the measured ones (in Carrier and Wei, arXiv:cond-mat/0403409), while its gaps are usually too narrow, and its spin splittings have had only one test against measurement (Sakano et al., arXiv:1205.3005)."}, "notes": ["The bands, and so the gap, were made self-consistent with spin–orbit coupling, with no atom moved.", "The crystal has an inversion, which with time reversal keeps every level twofold, so no band's spins are split.", "Coordinates of k are in the reciprocal axes of the conventional cell.", "The remaining notes are on the crystal's structure and ground state.", "The gap in r²SCAN is typically 20 to 30% too narrow, by our tests.", "With spin–orbit coupling a gap in r²SCAN is usually too narrow, so it needn't be nearer the real one than the gap without."], "structure": {"cell": {"a": 5.23, "c": 9.323}, "sites": [["Tl", "2d", "1/3", "2/3", 0.3549], ["Zr", "1a", 0, 0, 0], ["P", "2d", "1/3", "2/3", 0.8133], ["O", "2d", "1/3", "2/3", 0.6503], ["O", "6g", 0.097, 0.3613, 0.8702]], "relaxed_in": "r²SCAN", "starting_structure": "a calculated one, made by putting other elements into a structure from the Materials Project or the Crystallography Open Database and relaxing it with the learned potential PET-OMat"}, "values": {"r²SCAN_gap_without_the_coupling_eV": 4.41, "r²SCAN_gap_with_the_coupling_eV": 4.23, "valence_top_at": "near k = (0.32, 0.26, 0.19)", "conduction_bottom_at": "M", "valence_spin_splitting_meV": 0, "valence_spin_splitting_coefficient_α_eV_Å": 0, "conduction_spin_splitting_meV": 0, "conduction_spin_splitting_coefficient_α_eV_Å": 0}, "ground_state": {"method": "r²SCAN", "program": "dft", "energy_above_hull_meV_per_atom": 16, "magnetic_order": "none"}, "notes_on_the_results": {"notes": ["Without the coupling, neither edge is a threefold level that lies clear of the other bands, so no split-off energy is given."]}, "run_times": {"this_property": ["r²SCAN+SOC single point with band energies (13 atoms, 48 k-points, with a search for the band edges over many further k-points): 12 s on 16 vCPUs (Intel Xeon)."]}}